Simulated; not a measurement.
{"step": "CH3CH2CH2C* → CH2CH2CH2C* + H*", "face": "Ir(211)", "about": "Part of a network of reactions for the thermal atomic layer deposition of Ir on itself. The slab was cut from the crystal at rev-vdW-DF2's lattice (a = 3.859 Å), and is 8.5 Å thick, with its lowest 50% of atoms held. It has (111) terraces three atoms wide, between (100) steps. In rev-vdW-DF2's tests of this slab with Cl, CO and an adatom, a finer k-mesh than the energies' moved an energy of adsorption by up to 0.008 eV (0.4%), a wider cell (where the site was the same) by 0.009 eV (0.5%), and more held layers by 0.02 eV (1.2%), where the percentages are of those energies' mean size.", "method": "Plane-wave PAW DFT in our DFT code. rev-vdW-DF2 made the structures and vibrations, from starts that learned potentials proposed, and r²SCAN+rVV10, optB88-vdW and RPBE are single points on those structures. optB88-vdW is close kin to rev-vdW-DF2, so their agreement shows little, and RPBE has no dispersion, so it binds large fragments too weakly. A star marks what is adsorbed. Each fragment is alone in its cell on a clean face, where a film that grows is crowded and rough. Energies are electronic, with no zero-point energy unless they say so. The slab is Ir72, with its lowest 36 atoms held, in a cell of 1.09 nm² by 25 Å, with a dipole correction. Its k-mesh is 2×2 shifted for structures and 3×3 shifted for energies, which are extrapolated from a Gaussian smearing of 0.2 eV. Each energy had a search for lower electronic states. rev-vdW-DF2's also tested for a magnet, and the other methods have spin only where it found one. Wavenumbers are with the slab held still, so by the reduced mass the stretch of a bond to one of its atoms is too low, by up to about half where that atom is much the lighter. Reactants and products are each at their lowest found, and apart, from runs that aren't among those timed here. Atoms count as bonded within 1.22 times the sum of their covalent radii plus 0.1 Å, and hollows of different stacking aren't told apart.", "search": "The learned potential PET-MAD began 18 scans and 40 guesses with the bonds half made, and refined the lowest, which it also tried at 24 other places. Another learned potential climbed from 32 copies of the lowest tops. DFT tried 3 of the lowest paths, and a lower one may exist. Moves between sites and conformers are taken to be faster than the step. One calculator jumped between all these structures, which is the likely cause of any warning on its trajectory's energy.", "known_errors": ["Against 15 barriers of small molecules on Ru, Rh, Ir and NiAl, derived from measurements (three are those of functionals that match molecular beams, one of them RPBE), the mean absolute error was 0.41 eV (46% of the mean size) in rev-vdW-DF2, 0.50 (55%) in r²SCAN+rVV10, 0.35 (39%) in optB88-vdW and 0.16 (18%) in RPBE. On average rev-vdW-DF2 put the 7 from the gas 0.56 eV (77%) too low, the 5 splittings on the surface 0.29 eV (31%) too low and the 3 recombinations 0.28 eV (22%) too high. In rev-vdW-DF2, 29 differences between them of over 0.2 eV (0.87 on average) were 58% off, and 86% had the right sign. So rev-vdW-DF2 missed our pass mark (0.2 eV and 25%, with differences under 50% off and 85% right in sign). RPBE met it. Trends between faces are barely tested. No measured case had a halogen, a precursor or a large ligand, or was on Mo or a silicide.", "A random 162 steps were searched again on PET-MAD alone, about three times as hard and from another seed. In rev-vdW-DF2 its top was over 0.1 eV lower (about 14% of a typical barrier) in 24, and that much higher in 11. Only 10 of the lower ones were converged saddles that lead to the products, and those were at most 0.5 eV lower.", "As a test of the program alone, VASP made r²SCAN+rVV10 single points on the same structures for 1099 steps of smaller fragments without spin. Its barriers differed from our DFT code's by a mean 0.004 eV (0.6% of their mean size), and by at most 0.03."], "outcome": "The top is a saddle that was converged on DFT's forces, with a negative curvature along its mode. DFT relaxations from its two sides gave the structures before and after it. Those could stop at 0.05 eV/Å, so either may be a shelf and no true minimum.", "top_above_the_reactants_eV": {"rev-vdW-DF2": 0.29, "r²SCAN+rVV10": 0.22, "optB88-vdW": 0.39, "RPBE": 0.47, "range": "0.25 eV, 73% of their mean size (0.17 eV without RPBE)"}, "reaction_energy_eV": {"rev-vdW-DF2": -0.67, "r²SCAN+rVV10": -0.85, "optB88-vdW": -0.53, "RPBE": -0.37, "range": "0.48 eV, 79% of their mean size (0.32 eV without RPBE)", "signs": "agree"}, "rates": {"about": "By transition-state theory, at kT/h over the highest in free energy of the top and the two sides, with no tunnelling, diffusion or count of equivalent paths. Where two fragments meet, a constant is per site, and is to be multiplied by both coverages. The adsorbate's atoms vibrate harmonically on a rigid slab, with imaginary modes and those under 50 cm⁻¹ raised to that, which understates the entropy of what is loosely bound.", "°C": [200, 300, 400], "forward": {"rev-vdW-DF2_zero_point_change_to_the_top_eV": -0.12, "rev-vdW-DF2_prefactor_over_the_top_at_300_°C_per_s": "1.1e+12", "log10_rate_constant_per_s": {"rev-vdW-DF2": [10.2, 10.5, 10.8], "r²SCAN+rVV10": [10.9, 11.1, 11.3], "optB88-vdW": [9.1, 9.6, 10.0], "RPBE": [8.3, 9.0, 9.4], "range": [2.6, 2.1, 1.9], "range_without_RPBE": [1.8, 1.5, 1.3]}}, "backward": {"rev-vdW-DF2_zero_point_change_to_the_top_eV": 0.03, "rev-vdW-DF2_prefactor_over_the_top_at_300_°C_per_s": "1.5e+13", "log10_rate_constant_per_s": {"rev-vdW-DF2": [2.6, 4.5, 5.8], "r²SCAN+rVV10": [1.4, 3.5, 5.0], "optB88-vdW": [2.9, 4.7, 6.0], "RPBE": [3.8, 5.5, 6.7], "range": [2.4, 2.0, 1.7], "range_without_RPBE": [1.5, 1.2, 1.0]}}}, "in_rev-vdW-DF2": {"apart": {"CH3CH2CH2C*": "C to 3 Ir", "CH2CH2CH2C*": "C to 3 Ir; C to 1 Ir; H to 1 Ir", "H*": "H to 2 Ir"}, "along_the_path": {"before": {"eV_against_the_top_on_the_structures_mesh": -0.26, "parting_C8–H9_Å": 1.12, "bonded": "C to 3 Ir"}, "top": {"eV_against_the_top_on_the_structures_mesh": 0.0, "parting_C8–H9_Å": 1.44, "bonded": "C to 3 Ir; C to 1 Ir; H to 1 Ir"}, "after": {"eV_against_the_top_on_the_structures_mesh": -0.37, "parting_C8–H9_Å": 2.26, "bonded": "C to 3 Ir; C to 1 Ir; H to 2 Ir"}}, "at_the_top": {"bonds_to_the_slab_Å": {"C1–Ir(s)": [2.0, 2.02, 2.04], "C8–Ir(s)": [2.31], "H9–Ir(s)": [1.72]}, "own_bonds_Å": {"C1–C2": 1.51, "C2–C5": 1.53, "C5–C8": 1.52}, "bader_charge_e": -0.22, "bader_charges_e": {"C1": -0.39, "C2": 0.05, "C5": 0.06, "C8": -0.13}, "work_function_eV": {"clean": 5.53, "with_it": 4.63}, "d_band_centre_of_the_bonded_atoms_when_clean_eV": -2.03, "largest_move_of_a_slab_atom_Å": 0.16, "wavenumbers_cm-1": "745i 76 144 149 249 347 416 431 464 552 614 770 834 884 933 1008 1049 1080 1125 1181 1199 1262 1313 1394 1406 1422 1713 2912 2929 2950 2965 2976 3008", "structure_Å": "C1 0.00 0.00 0.98; C2 -0.23 -0.20 2.46; H3 0.75 -0.37 2.95; H4 -0.84 -1.10 2.64; C5 -0.90 1.06 3.02; H6 -0.77 1.10 4.12; H7 -1.98 1.03 2.82; C8 -0.30 2.31 2.38; H9 -1.06 2.88 1.30; H10 0.79 2.36 2.39; H11 -0.67 3.23 2.87; Ir(s) -0.79 -0.88 -0.66; Ir(s) 1.77 -0.04 0.05; Ir(s) -0.41 1.80 0.13"}}, "run_times": ["a search for a fragment's poses with the learned potential PET-MAD (83 atoms): 675 s on 16 vCPUs (Intel Xeon).", "a search for a step's saddles with the learned potential PET-MAD (83 atoms): 380 s on 16 vCPUs (AMD EPYC).", "rev-vdW-DF2 search for a saddle and its ends in our DFT code, with the learned potential PET-MAD choosing the steps (83 atoms): 1,900 s on 16 vCPUs (Intel Xeon).", "rev-vdW-DF2 relaxation of a slab in our DFT code (72 atoms): 37 s on 16 vCPUs (AMD EPYC).", "rev-vdW-DF2 single point on a slab in our DFT code, with a search for lower electronic states, 3 runs (72 to 83 atoms): 23 to 384 s each on 16 vCPUs (AMD EPYC).", "r²SCAN+rVV10 single point on a slab in our DFT code, with a search for lower electronic states, 2 runs (72 to 83 atoms): 120 to 1,010 s each on 16 vCPUs (AMD EPYC, Intel Xeon).", "optB88-vdW single point on a slab in our DFT code, with a search for lower electronic states, 2 runs (72 to 83 atoms): 48 to 90 s each on 16 vCPUs (AMD EPYC, Intel Xeon).", "RPBE single point on a slab in our DFT code, with a search for lower electronic states, 2 runs (72 to 83 atoms): 37 to 67 s each on 16 vCPUs (AMD EPYC).", "searches for saddles and their ends with a learned potential, and not DFT (83 atoms): 18 s on one shared H100.", "rev-vdW-DF2 force constants of an adsorbate by finite differences in our DFT code, 2 runs (83 atoms): 545 to 756 s each on 16 vCPUs (AMD EPYC)."]}